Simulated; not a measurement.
{"formula": "Na2GaF5", "space_group": "Cmcm", "property": "orbital make-up of the electronic states", "method": {"name": "r²SCAN, with Löwdin's projections of the states", "program": "our DFT code", "known_error": "In our tests on 61 crystals, our DFT code and VASP agreed within 0.05 eV on a centre and 1 point on a share nine times in ten, but another choice of orbitals often changes a share by 10 to 60% of itself, and typically moves a centre by 0.1 eV, or by 0.3 for an early metal's d and 0.7 for a metal's p."}, "notes": ["Our DFT code projects the states on free atoms' orbitals, made orthogonal by Löwdin's method, and our own script averages over energy, so counts and shares are approximate.", "A shell's centre is the mean energy of the middle 80% of its filled states, over all its element's atoms, and its marks are the means around their 10% and 90% points. Its count includes its share of the bonds, so a formally empty shell has one too.", "What a shell has below the lowest energy that is counted, as in the 2s bands of N, O and F, is left out, so its count can be short.", "Energies are from the valence-band top, and states are counted down to −12 eV, or −17 for Ga 4s. A shell may have gaps between its marks, so its centre is a mean and needn't be a level. Weight in a distant band can pull a mark far out, and the centre too.", "The shares of the highest filled and the lowest empty state are means over any states that are degenerate with them. Those within 0.3 eV can differ, since a flatter band nearby can outweigh that state.", "The remaining notes are on the crystal's structure and ground state.", "The gap of a halide in r²SCAN is typically 25 to 35% too narrow, by our tests."], "caution": "Some of these results are doubtful; see the notes after them.", "values": {"filled_shells": {"Ga 4s": {"electrons_per_atom": 0.4, "centre_eV": -4.65, "lower_mark_eV": -5.2, "upper_mark_eV": -3.1}, "Ga 4p": {"electrons_per_atom": 0.6, "centre_eV": -2.54, "lower_mark_eV": -3.9, "upper_mark_eV": -1.4}, "F 2p": {"electrons_per_atom": 5.7, "centre_eV": -1.15, "lower_mark_eV": -3.1, "upper_mark_eV": -0.2}}, "shares_within_0.3_eV_of_the_valence_band_top_percent": {"F 2p": 99, "the rest": 1}, "shares_within_0.3_eV_of_the_conduction_band_bottom_percent": {"Ga 4s": 20, "F 2p": 6, "Ga 4p": 1, "the rest": 73}, "shares_of_the_highest_filled_state_percent": {"F 2p": 99, "the rest": 1}, "shares_of_the_lowest_empty_state_percent": {"Ga 4s": 19, "F 2p": 4, "the rest": 76}}, "structure": {"cell": {"a": 3.901, "b": 11.242, "c": 10.443}, "sites": [["Na", "8f", 0, 0.1394, 0.0664], ["Ga", "4c", 0, 0.8364, 0.25], ["F", "4c", 0, 0.3167, 0.25], ["F", "8f", 0, 0.0485, 0.6242], ["F", "8f", 0, 0.2787, 0.617]], "relaxed_in": "r²SCAN", "starting_structure": "a calculated one from the Alexandria database"}, "ground_state": {"method": "r²SCAN", "program": "our DFT code", "energy_above_hull_meV_per_atom": 32, "magnetic_order": "none"}, "notes_on_the_results": {"notes": ["The rest of the states lies in shells that aren't named, such as most elements' outer s, or in no orbital, as between the atoms. At the conduction-band bottom it is so large that the named shells are a poor description. Most metals' empty p shells aren't projected on, so their neighbours' counts and shares take in part of that weight."]}, "run_times": {"this_property": ["Our DFT code, r²SCAN single point with density of states (16 atoms, 147 k-points, 1,350-point k-mesh for the density of states): 36 s on 16 vCPUs (Intel Xeon)."]}}